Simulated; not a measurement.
{"formula": "K2GeVF6", "space_group": "P-1", "property": "magnetocrystalline anisotropy and orbital moments", "method": {"name": "r²SCAN with spin–orbit coupling, in the projected form, by second variation", "program": "dft", "known_error": "On insulators with first-row d³ or high-spin d⁵ ions in our tests, it missed the measured anisotropy by up to 0.35 meV per magnetic atom. On eight of those in the DFT code, second variation missed by up to 0.13 meV, which was half of that crystal's measured value, and gave the wrong sign for one with a tiny anisotropy. r²SCAN has no unique form for spins that can tilt. On 60 random magnets with small cells, in the DFT code but with older PAW data and coarser k-meshes, the spin–orbit part in its multicollinear form, which we trust less, differed from the projected form's by a median of 21%, and had the other sign for 6. In the projected form, second variation came within 10% of self-consistent runs for 56 of the 58 of those that had both."}, "notes": ["These values belong to the calculated collinear order, which may well not be the real one, and another order would have others.", "The anisotropy is for 0 K, and includes the dipolar energy. We haven't tested the orbital moments against measurements.", "The remaining notes are on the crystal's structure and ground state.", "In our tests on five chlorides and bromides, the gap in r²SCAN with a U was up to 1.5 eV too narrow. We have tested no fluoride, whose gap may be several eV too narrow.", "r²SCAN+U can choose the wrong magnetic order, or give one to a crystal that really has none."], "caution": "Some of these results are doubtful; see the notes after them.", "structure": {"cell": {"a": 5.948, "b": 5.997, "c": 6.025, "alpha": 59.36, "beta": 60.56, "gamma": 60.37}, "sites": [["K", "2i", 0.2483, 0.2472, 0.2531], ["Ge", "1a", 0, 0, 0], ["V", "1h", 0.5, 0.5, 0.5], ["F", "2i", 0.2095, 0.3061, 0.6926], ["F", "2i", 0.2473, 0.7537, 0.7307], ["F", "2i", 0.3155, 0.782, 0.2004]], "relaxed_in": "r²SCAN+U (U = 1 eV on V)", "starting_structure": "a calculated one from the Alexandria database"}, "values": {"anisotropy_constant_MJ_per_m3": 0.0008, "anisotropy_energy_meV_per_magnetic_atom": 0.0008, "easy_axis": "[0.46 1 −0.28]", "hard_axis": "[1 −0.35 −0.95]", "direction_is_clear_of_the_known_error": false, "spin_magnetisation_T": 0.23, "orbital_moments_μB": {"spins along [0.46 1 −0.28]": {"V": -0.028}, "spins along [−0.81 1 −0.96]": {"V": -0.028}}}, "ground_state": {"method": "r²SCAN+U", "program": "dft", "energy_above_hull_meV_per_atom": 187, "magnetic_order": "ferromagnetic", "kind_of_order_is_decided_in_this_method": false}, "notes_on_the_results": {"notes": ["Spin–orbit coupling is added to the collinear state by second variation. In r²SCAN the spin moments within atomic spheres are V 2.26 μB. This calculation leaves out the U, so its moments and gap differ from the ground state's. Without spin–orbit coupling, and on a rough k-mesh, the gap is about 2.0 eV.", "The easiest direction comes out as [0.46 1 −0.28]. Spins along [−0.81 1 −0.96] cost 0.0008 meV per magnetic atom more, and along [1 −0.35 −0.95], the hardest, 0.0042. The barrier between the first two is K = 0.0008 MJ/m³. K is less than semilocal functionals usually miss by in an insulator, so which direction is easier isn't settled.", "In meV per magnetic atom, the energy along [−0.81 1 −0.96] less that along [0.46 1 −0.28] is made of +0.0008 from spin–orbit coupling in second variation and +0.0000 from the dipolar fields between the atoms (without a sample's shape). Half the change in each element's spin–orbit energy is K +0.0000, Ge −0.0002, V +0.0010, F +0.0000. That splits what two elements cause together equally between them, and would add up to the first part if second order were exact.", "Orbital moments are means over a site's atoms, projected on orthogonalised (Löwdin) atomic orbitals, in second variation, and positive where parallel to the atom's spin.", "The anisotropy field 2|K|/M would be 0.0089 T and the hardness 0.14, but no field, magnetic hardness or energy product is given as a value, since K's sign isn't settled.", "The dipolar part is summed over the spin density of the run without spin–orbit coupling. It leaves out each atom's field on itself, taking an atom to be all the points that lie nearest to it. With touching spheres as the atoms, it would be +0.0002 meV per magnetic atom, in place of +0.0000.", "In its projected form, r²SCAN sees the spin density only along the direction that is being tested, so a tilt of the spins away from that direction has no exchange field.", "The finest k-mesh has 512 points, with a smearing of 0.05 eV. The directions are compared by their free energies at that smearing. The PAW data and the cutoff, of 627 eV, are the defaults of the DFT code.", "The remaining notes are on the crystal's structure and ground state.", "The magnetic order is undecided, since the lowest states are too close to rank with confidence.", "The gap depends on the order: in r²SCAN+U and on the same k-points, another state, with opposed spins and no net moment, has a gap that is 0.12 eV wider."]}, "run_times": {"this_property": ["r²SCAN single point (10 atoms, 4×4×4 k-mesh, spin-polarised): 31 s on 4 vCPUs (Intel Xeon).", "NumPy and SciPy, dipolar sum over the spin density: 10 s on 4 vCPUs (Intel Xeon).", "r²SCAN single point with force-theorem magnetic anisotropy, continued from the converged state (10 atoms, 4×4×4 k-mesh, 8×8×8 k-mesh for the non-self-consistent bands, spin-polarised): 3.7 min on 4 vCPUs (Intel Xeon).", "Together these used 18 vCPU-minutes."]}}